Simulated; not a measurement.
{"formula": "LuFeO3", "space_group": "Pnma", "property": "relaxed structure and ground state", "method": {"name": "PBEsol", "program": "VASP 6.6.1", "in_general": "The crystal is relaxed with density functional theory in VASP, a plane-wave PAW code, using PBEsol, a GGA functional, with spin. DFT starts from a learned potential's guess (PET-MAD or PET-OMat) where that lies near the starting structure, and from the starting structure too where the guess goes far. A few collinear magnetic orders are tried wherever a moment survives, and the relaxation keeps the starting symmetry unless such an order lowers it. All this is at 0 K, for perfectly ordered crystals, without zero-point energy, spin–orbit coupling, a Hubbard U or long-range dispersion forces. VASP gives the energies, forces and stresses, and our own optimiser moves the atoms and the cell, with the stress corrected for the finite cutoff."}, "structure": {"cell": {"a": 5.566, "b": 7.485, "c": 5.144}, "sites": [["Lu", "4c", 0.0772, 0.25, 0.476], ["Fe", "4a", 0, 0, 0], ["O", "4c", 0.455, 0.25, 0.6227], ["O", "8d", 0.1914, 0.5617, 0.6886]], "relaxed_in": "PBEsol", "starting_structure": "a measured one from the Crystallography Open Database", "before_relaxation": {"space_group": "Pnma", "cell": {"a": 5.547, "b": 7.565, "c": 5.213}, "sites": [["Lu", "4c", 0.0715, 0.25, 0.48], ["Fe", "4a", 0, 0, 0], ["O", "4c", 0.4539, 0.25, 0.6199], ["O", "8d", 0.1929, 0.5621, 0.6893]]}}, "values": {"volume_Å3_per_atom": 10.71, "density_g_per_cm3": 8.64, "formation_energy_eV_per_atom": -2.438, "band_gap_eV": 0.38, "least_direct_gap_eV": 0.38, "magnetic_order": "antiferromagnetic", "net_spin_moment_μB_per_formula_unit": 0.0, "largest_atomic_spin_moment_μB": 3.43}, "measured": ["Measured at an unlisted temperature: a = 5.547 Å, b = 7.565 Å and c = 5.213 Å (Marezio et al., Acta Crystallographica B 26, 2008, 1970; COD 2107090). The relaxed volume is 2.0% smaller. In the measured cell, the relaxed fractional coordinates put every atom within 0.04 Å of its measured place."], "notes_on_the_results": {"notes": ["Relaxed LuFeO₃: space group Pnma, 20 atoms in the primitive cell, 10.71 Å³ per atom, 8.64 g/cm³", "Neighbours: Lu has 8 O at 2.17 to 2.65 Å [1 more O at 3.15 Å]. Fe has 6 O (2 at 1.98, 2 at 1.99 and 2 at 2.03 Å) [FeO₆ octahedron]. O1 has 2 Fe at 1.99 Å and 2 Lu at 2.17 and 2.23 Å. O2 has 2 Fe at 1.98 and 2.03 Å and 3 Lu (1 at 2.22, 1 at 2.41 and 1 at 2.65 Å). The shortest Lu–Fe distance is 3.01 Å, Lu–Lu 3.63 Å and Fe–Fe 3.74 Å.", "Formation energy: −2.438 eV per atom, from hcp Lu (space group P6_3/mmc), hcp Fe (space group P6_3/mmc, antiferromagnetic in PBEsol, unlike the real metal; PBEsol puts this form 36 meV per atom lower than bcc Fe) and O₂ molecules.", "Magnetism: antiferromagnetic, with no net moment. Spins are opposed in all of the Fe–Fe pairs at 3.74 Å and in all at 3.79 Å. The spins form alternating (110) layers, 2.2 Å apart. The pairs that O bridges at over 140° are Fe–O–Fe at 3.74 Å (140°) and 3.79 Å (142°), all opposed. The moments within atomic spheres, whose radii are about 0.4 of each atom's shortest bond and so grow with it, are Fe ±3.43 μB.", "This is the lowest state found from 30 collinear starts. On one structure close to the final one, rougher runs with fewer k-points give the states these energies in meV per Fe, by the share of Fe–Fe pairs that are opposed: this order (all at 3.74 Å and all at 3.79 Å), −179; none at 3.74 Å and all at 3.79 Å, −97; all at 3.74 Å and half at 3.79 Å, −83; none at 3.74 Å and half at 3.79 Å, −32; parallel, 0. With each relaxed and with the full k-points, this state lies 93 meV per Fe below parallel spins. The list leaves out further states, from −31 up. In the list, the states at −97, −83, −32 and 0 are metals.", "Band gap (PBEsol): 0.38 eV, direct, at the zone-boundary point k = (0, 0.5, 0.5). Here k is in the reciprocal axes of the conventional cell."]}, "run_times": {"this_calculation": ["VASP, PBEsol single point, 42 runs: from 66 s (20 atoms, 72 k-points, light settings) to 2.5 h (40 atoms, 36 k-points, spin-polarised, light settings) on 32 vCPUs, summing to 9.0 h.", "The learned potential PET-OMat, finite-difference Hessian to precondition DFT's relaxation, 8 runs: from 9 s (20 atoms) to 20 s (40 atoms) on 4 vCPUs, summing to 1.9 min.", "VASP, PBEsol relaxation, 8 runs (spin-polarised): from 9.4 min (20 atoms, 54 k-points, 5 steps) to 3.6 h (40 atoms, 54 k-points, 10 steps) on 32 vCPUs, summing to 10 h.", "VASP, PBEsol single point with band energies (20 atoms, 96 k-points, bands at 254 k-points, spin-polarised): 47 min on 32 vCPUs (AMD EPYC).", "Together these used 641 vCPU-hours."]}}